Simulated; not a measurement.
{"formula": "ZnSiAsP", "space_group": "I2_12_12_1", "property": "point defect", "of": {"defect": "interstitial H"}, "method": {"name": "HSE06 supercell at one k-point, with the atoms held where r²SCAN left them after a search in PBEsol, and corrected for its size", "program": "VASP 6.6.1, with our DFT code for the band gap and the permittivities, and pydefect 0.10.1 for the correction", "known_error": "Hydrogen's levels were 0.09 eV from measured ones on average in eight semiconductors."}, "notes": ["Charges from +1 to −1 were calculated, in a supercell of 48 atoms whose images lie 10.2 Å apart. There, at one mean-value k-point, away from Γ, VASP relaxed eleven defect structures with PBEsol, and then, with r²SCAN, the best at each charge that the defect held. A relaxation stops, often at its first step in the second functional, once it is predicted to gain under 4 meV more in the first or 8 meV in the second, and that gain is counted. One that runs out of steps may have up to 50 meV left. The size correction (after Kumagai and Oba) uses a static permittivity of 11.9.", "Only its likeliest places were calculated, so a lower one may have been missed. Only the nearest neighbours are listed, so longer bonds may be left out.", "The remaining notes are on the crystal's structure and ground state.", "The gap in r²SCAN is typically 20 to 30% too narrow, by our tests."], "structure": {"cell": {"a": 5.471, "b": 5.509, "c": 10.694}, "sites": [["Zn", "4c", 0, 0.25, 0.1175], ["Si", "4c", 0, 0.25, 0.6213], ["As", "4a", 0.26, 0, 0.25], ["P", "4b", 0.25, 0.5197, 0]], "relaxed_in": "r²SCAN", "starting_structure": "a calculated one from the Materials Project"}, "values": {"host_band_gap_eV": 1.81, "stable_charges": [1, -1], "transition_levels": [{"charges": "+1/-1", "above_valence_band_eV": 1.13, "below_conduction_band_eV": 0.69}]}, "ground_state": {"method": "r²SCAN", "program": "our DFT code", "energy_above_hull_meV_per_atom": 8, "magnetic_order": "none"}, "notes_on_the_results": {"notes": ["VASP then ran HSE06 on two of the defect's structures and on the perfect cell, with the atoms held. Those are the states that were stable in r²SCAN or might become so, and the hybrid hasn't tested any other charge. The valence-band top is the perfect cell's highest level, moved by r²SCAN's step from its k-point to the true top, and the gap of 1.8 eV is HSE06's by our DFT code.", "As the Fermi level rises through the gap, the defect's charge goes from +1 to −1. (+1/−1) lies 1.13 eV above the valence-band top and 0.69 eV below the conduction-band bottom. It takes more than one electron at once (negative U), and there the charge 0 lies 0.65 eV higher by a hydrogen-like estimate.", "Counting from the valence-band top, the study from r²SCAN's energies, in the same gap, has (+1/−1) at 1.09 eV.", "At a charge of +1, it has 1 P at 1.39 Å. At a charge of −1, it has 1 Si at 1.54 Å."]}, "run_times": {"this_property": ["Our DFT code, r²SCAN single point (8 atoms, 72 k-points): 11 s on 4 vCPUs (Intel Xeon Platinum 8259CL).", "Our DFT code, HSE06 single point with band energies (8 atoms, 5×5×5 k-mesh, bands at 3 k-points): 69 s on 16 vCPUs (AMD EPYC).", "Our DFT code, r²SCAN single point with band energies (8 atoms, 128 k-points, bands at 4 k-points): 10 s on 4 vCPUs (AMD EPYC).", "Our DFT code, r²SCAN DFPT Γ-point phonons, permittivity and Born charges with their ground state (8 atoms, 128 k-points, 432-point k-mesh for the density and further k-points of its own for the field's response): 43 s on 16 vCPUs (AMD EPYC).", "pydefect, finite-size charge corrections, 13 runs: 2 to 3 s each on 4 vCPUs, summing to 31 s.", "Its runs, timed or not, include those on the perfect crystal, and the semilocal search for the defect's structures."]}}